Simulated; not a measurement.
{"formula": "Ca3Pd2Zn2", "space_group": "Pbcm", "property": "relaxed structure and formation energy", "method": {"name": "r²SCAN", "program": "dft", "known_error": "On alloys and other crystals with few anions or none in our tests, it missed measured formation enthalpies by 0.05 eV per atom and volumes by 1.5% on average. Its competing phases and elements may have used any of our builds. Put on one zero, their energies agreed within 0.13 meV per atom in nine of ten, but about one magnetic run in fifty ended in another state."}, "notes": ["A learned potential took the relaxation's first steps, and DFT finished it. No distortion of lower symmetry was looked for, except any that an order of spins or orbitals brings, so the crystal may be unstable against one.", "The hull is built from a list of measured and predicted phases of these elements, in the same method. Most of those were relaxed by a learned potential and then loosely by DFT, which in a few left the potential's cell as it was.", "In our tests the cohesive energies of 22 transition metals missed by 0.4 eV per atom on average, and a compound carries its elements' errors in proportion.", "The states at the Fermi level are averaged over about 0.1 eV.", "A label such as Ca1 counts that element's sites, in the structure's order.", "The formation energy is relative to fcc Ca, fcc Pd (ferromagnetic in r²SCAN, unlike the real metal; the moments lower that metal by about 10 meV per Pd atom) and hcp Zn.", "Our list of phases has no other structure of this formula, so none was compared."], "values": {"formation_energy_eV_per_atom": -0.583, "energy_above_hull_meV_per_atom": 0, "cohesive_energy_eV_per_atom": 3.07, "band_gap_eV": 0.0, "states_at_fermi_level_per_eV_per_atom": 0.47, "unenhanced_sommerfeld_coefficient_mJ_per_K2_per_mol_of_atoms": 1.11, "density_g_per_cm3": 4.88, "volume_Å3_per_atom": 22.54, "magnetic_order": "none", "dimensions_of_bonding": 3, "is_polar": false, "nearest_neighbours_Å": {"Pd–Zn": 2.58, "Ca–Zn": 3.0, "Ca–Pd": 3.01}, "neighbours": {"Ca1": "5 Zn at 3.00 to 3.50 Å, 4 Pd (2 at 3.12 and 2 at 3.18 Å) and 6 Ca (2 at 3.69, 2 at 3.75 and 2 at 3.80 Å)", "Ca2": "4 Pd at 3.01 to 3.13 Å, 5 Zn at 3.13 to 3.46 Å and 5 Ca at 3.58 to 3.80 Å", "Pd": "3 Zn (2 at 2.58 and 1 at 2.62 Å), 6 Ca at 3.01 to 3.18 Å and 1 Pd at 3.07 Å", "Zn1": "4 Pd (2 at 2.58 and 2 at 2.62 Å) and 8 Ca at 3.31 to 3.50 Å [distorted icosahedron]", "Zn2": "2 Pd at 2.58 Å (117° apart) and 7 Ca at 3.00 to 3.21 Å"}, "lowest_mixture_of_other_formulas": [{"formula": "Ca2Pd2Zn", "space_group": "Immm", "share_of_atoms": 0.476, "formation_energy_eV_per_atom": -0.701, "structure_is_by_analogy": true}, {"formula": "Ca2PdZn", "space_group": "P2_1/m", "share_of_atoms": 0.381, "formation_energy_eV_per_atom": -0.52, "structure_is_from": "OQMD"}, {"formula": "CaZn2", "space_group": "Imma", "share_of_atoms": 0.143, "formation_energy_eV_per_atom": -0.318, "structure_is_from": "the Materials Project"}], "energy_above_that_mixture_meV_per_atom": -5}, "structure": {"cell": {"a": 5.73, "b": 7.877, "c": 13.986}, "sites": [["Ca", "4d", 0.1288, 0.2476, 0.25], ["Ca", "8e", 0.3585, 0.6029, 0.0984], ["Pd", "8e", 0.137, 0.5334, 0.5925], ["Zn", "4c", 0.1254, 0.25, 0], ["Zn", "4d", 0.3519, 0.8997, 0.25]], "relaxed_in": "r²SCAN", "before_relaxation": {"source": "a guess, made by putting other elements into another crystal's structure, and relaxing or resizing it with learned potentials", "space_group": "Pbcm", "cell": {"a": 5.728, "b": 7.874, "c": 14.009}, "sites": [["Ca", "4d", 0.1299, 0.2453, 0.25], ["Ca", "8e", 0.3555, 0.6023, 0.098], ["Pd", "8e", 0.1389, 0.5352, 0.5935], ["Zn", "4c", 0.1272, 0.25, 0], ["Zn", "4d", 0.3569, 0.8966, 0.25]]}}, "notes_on_the_results": {"notes": ["The relaxed crystal is itself among the listed phases, one built by analogy with a form of Ca₃Pd₂Sn₂.", "No lower state came from starting with parallel or opposed spins."]}, "run_times": {"relaxation_and_ground_state": ["The learned potential PET-MAD, first guess at the structure, which DFT may not use (28 atoms): 12 s on 4 vCPUs (Intel Xeon).", "r²SCAN single point (28 atoms, 18 k-points, spin-polarised): 89 s on 4 vCPUs (Intel Xeon).", "r²SCAN single point, 13 runs: from 11 s (28 atoms, 60 k-points, light settings) to 2.0 min (28 atoms, 60 k-points, spin-polarised, light settings) on 16 vCPUs (Intel Xeon), summing to 12 min.", "r²SCAN relaxation (28 atoms, 60 k-points, 5 steps): 35 s on 16 vCPUs (Intel Xeon).", "r²SCAN single point with band energies (28 atoms, 105 k-points, bands at 88 k-points): 77 s on 16 vCPUs (Intel Xeon).", "Together these used 3.7 vCPU-hours."]}}